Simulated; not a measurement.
{"formula": "Ag2Zn5Ga4", "space_group": "C2/m", "property": "relaxed structure and formation energy", "method": {"name": "r²SCAN", "program": "dft", "known_error": "On alloys and other crystals with few anions or none in our tests, it missed measured formation enthalpies by 0.05 eV per atom and volumes by 1.5% on average. Its competing phases and elements may have used any of our builds. Put on one zero, their energies agreed within 0.13 meV per atom in nine of ten, but about one magnetic run in fifty ended in another state."}, "notes": ["The hull is built from a list of measured and predicted phases of these elements, in the same method. Most of those were relaxed by a learned potential and then loosely by DFT, which in a few left the potential's cell as it was.", "In our tests the cohesive energies of 22 transition metals missed by 0.4 eV per atom on average, and a compound carries its elements' errors in proportion.", "The states at the Fermi level are averaged over about 0.1 eV.", "A label such as Zn1 counts that element's sites, in the structure's order.", "The formation energy is relative to fcc Ag, hcp Zn and α-Ga.", "Our list of phases has no other structure of this formula, so none was compared."], "values": {"formation_energy_eV_per_atom": 0.09, "energy_above_hull_meV_per_atom": 117, "cohesive_energy_eV_per_atom": 2.13, "band_gap_eV": 0.0, "states_at_fermi_level_per_eV_per_atom": 0.3, "unenhanced_sommerfeld_coefficient_mJ_per_K2_per_mol_of_atoms": 0.72, "density_g_per_cm3": 7.33, "volume_Å3_per_atom": 16.92, "magnetic_order": "none", "dimensions_of_bonding": 3, "is_polar": false, "nearest_neighbours_Å": {"Zn–Zn": 2.59, "Ag–Zn": 2.6, "Zn–Ga": 2.66}, "neighbours": {"Ag": "1 Zn at 2.60 Å, 4 Ga (1 at 2.67, 1 at 2.70 and 2 at 2.71 Å) and 3 Ag (2 at 2.79 and 1 at 2.90 Å)", "Zn1": "6 Ga (4 at 2.66 and 2 at 3.34 Å) and 6 Zn (4 at 2.77 and 2 at 2.79 Å) [distorted cuboctahedron]", "Zn2": "7 Zn at 2.59 to 2.79 Å, 1 Ag at 2.60 Å and 1 Ga at 2.66 Å", "Zn3": "7 Zn at 2.64 to 2.79 Å and 3 Ga (2 at 2.66 and 1 at 2.78 Å)", "Ga1": "3 Zn (2 at 2.66 and 1 at 3.34 Å), 2 Ag at 2.71 Å and 4 Ga (2 at 2.79 and 2 at 2.84 Å)", "Ga2": "4 Zn (3 at 2.66 and 1 at 2.78 Å), 2 Ag at 2.67 and 2.70 Å and 2 Ga at 2.79 Å"}, "lowest_mixture_of_other_formulas": [{"formula": "AgZn2", "space_group": "Fd-3m", "share_of_atoms": 0.455, "formation_energy_eV_per_atom": -0.048, "structure_is_by_analogy": true}, {"formula": "Ga", "share_of_atoms": 0.364}, {"formula": "AgZn5", "space_group": "P-62m", "share_of_atoms": 0.182, "formation_energy_eV_per_atom": -0.032, "structure_is_from": "OQMD"}], "energy_above_that_mixture_meV_per_atom": 117}, "structure": {"cell": {"a": 16.93, "b": 2.794, "c": 8.836, "beta": 117.02}, "sites": [["Ag", "4i", 0.4066, 0, 0.457], ["Zn", "2a", 0, 0, 0], ["Zn", "4i", 0.2943, 0, 0.1358], ["Zn", "4i", 0.3417, 0, 0.8808], ["Ga", "4i", 0.1728, 0, 0.3863], ["Ga", "4i", 0.4667, 0, 0.2212]], "relaxed_in": "r²SCAN", "before_relaxation": {"source": "a calculated one from the Alexandria database", "space_group": "C2/m", "cell": {"a": 15.954, "b": 2.886, "c": 9.22, "beta": 113.63}, "sites": [["Ag", "4i", 0.3959, 0, 0.4463], ["Zn", "2a", 0, 0, 0], ["Zn", "4i", 0.2969, 0, 0.1334], ["Zn", "4i", 0.3468, 0, 0.8855], ["Ga", "4i", 0.1803, 0, 0.3757], ["Ga", "4i", 0.4823, 0, 0.2404]]}}, "notes_on_the_results": {"notes": ["DFT reaches this structure both by itself and after a learned potential has taken the relaxation's first steps. No distortion of lower symmetry was looked for, except any that an order of spins or orbitals brings, so the crystal may be unstable against one.", "No lower state came from starting with parallel spins."]}, "run_times": {"relaxation_and_ground_state": ["The learned potential PET-MAD, first guess at the structure, which DFT may not use (11 atoms): 11 s on 4 vCPUs (Intel Xeon).", "r²SCAN single point, 3 runs (11 atoms): from 8 s (48 k-points, spin-polarised) to 20 s (180 k-points, light settings) on 4 vCPUs, summing to 41 s.", "r²SCAN single point, 3 runs (11 atoms): from 8 s to 11 s (both of those: 180 k-points, spin-polarised, light settings) on 16 vCPUs (Intel Xeon), summing to 29 s.", "r²SCAN relaxation, 4 runs (11 atoms): from 6 s (90 k-points, 5 steps) to 37 s (540 k-points, 5 steps) on 16 vCPUs, summing to 78 s.", "r²SCAN single point with band energies (11 atoms, 240 k-points, bands at 363 k-points): 23 s on 16 vCPUs (Intel Xeon).", "Together these used 38 vCPU-minutes."]}}